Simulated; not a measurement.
{"formula": "NaCeBe2H8", "space_group": "R-3", "property": "magnetic ground state among collinear orders", "method": {"name": "r²SCAN", "program": "dft", "known_error": "On compounds of Ce, Yb and the actinides in our tests, it told rightly whether a magnet has a net moment or is an antiferromagnet in 29 of 41, and gave moments to 30 of 43 that have no magnetic order. Its competing phases and elements may have used any of our builds. Put on one zero, their energies agreed within 0.13 meV per atom in nine of ten, but about one magnetic run in fifty ended in another state."}, "notes": ["The moments are spins alone, and a site's is that within a sphere whose radius is about 0.4 of its atom's shortest bond.", "r²SCAN leaves the 4f electron of trivalent Ce at the Fermi level, which can make an insulator a metal. A partly filled 4f shell has several states in r²SCAN, and a calculation can end in one that is up to 0.1 eV per atom above the lowest.", "The moment on Ce is the spin alone, without the orbital moment, which opposes the spin and is usually larger."], "caution": "Some of these results are doubtful; see the notes after them.", "values": {"magnetic_order": "ferromagnetic", "kind_of_order_is_decided_in_this_method": false, "net_moment_μB_per_formula_unit": 1.0, "magnetisation_T": 0.099, "site_moments_μB": {"Ce": 0.92}, "list_of_orders": [{"order": "parallel spins", "energy_meV_per_magnetic_atom": 0}, {"order": "spins opposed in none of the Ce–Ce pairs at 4.52 Å and all at 7.16 Å", "energy_meV_per_magnetic_atom": 0.0}, {"order": "spins opposed in 2/3 of the Ce–Ce pairs at 4.52 Å and 1/3 at 7.16 Å", "energy_meV_per_magnetic_atom": 0.7}, {"order": "spins opposed in 2/3 of the Ce–Ce pairs at 4.52 Å and 2/3 at 7.16 Å", "energy_meV_per_magnetic_atom": 0.7}]}, "structure": {"cell": {"a": 4.519, "c": 20.007}, "sites": [["Na", "3a", 0, 0, 0], ["Ce", "3b", 0, 0, 0.5], ["Be", "6c", 0, 0, 0.2447], ["H", "6c", 0, 0, 0.1705], ["H", "18f", 0, 0.416, 0.0707]], "relaxed_in": "r²SCAN", "starting_structure": "a calculated one from the Alexandria database"}, "ground_state": {"method": "r²SCAN", "program": "dft", "energy_above_hull_meV_per_atom": 0}, "notes_on_the_results": {"notes": ["By their coarse meshes of k-points, the list's energies can be several meV off.", "The lowest orders that were compared lie within 1 meV per magnetic atom of each other, so in this method the crystal would order only below about 10 K, if at all, unless other pairs of spins couple more strongly.", "The magnetic order is undecided, since the lowest states are too close to rank with confidence. One of them has opposed spins and no net moment, and the values are for another.", "This is the lowest state found from five collinear starts. The list's distances and energies, per Ce, are from rougher runs with fewer k-points, on the structure relaxed from parallel spins. With the full k-points, and relaxed only where that promised a gain, the best other state lies within 0.1 meV per Ce of it. The list leaves out the state without moments, which lies at +639.", "Beside the open 4f shell of trivalent Ce, the gap in r²SCAN usually opens at the 4f levels, and one of this size was typically a third of HSE06's in our tests."]}}